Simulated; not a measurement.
{"material": "amorphous Si₀.₈Ga₀.₂O₁.₉ on InAs", "family": "amorphous insulators on silicon, germanium and other cubic channels", "design": {"channel": "InAs", "host": "Si", "guest": "Ga", "share": 0.2, "nitrogen": 0}, "what": "one periodic stack of amorphous Si₀.₈Ga₀.₂O₁.₉ and InAs(001), with two interfaces", "formula": "Ga12In48As40O126Si48", "method": "A stack is periodic, with two abrupt interfaces on InAs(001), and has no native oxide, interlayer, hydrogen or fixed charge. Both of the channel's faces end in In. The insulator has just enough extra anions to take the electrons of the faces' cut bonds. The insulator was melted and quenched between the faces by the learned potential PET-MAD, with every mass set to 25 u, under restraints that keep the channel whole, its back bonds free of anions, the anions apart and the film unpolarised. Then r²SCAN relaxed it for up to about eight steps at one k-point, with the channel's inner planes held, and lined up the two sides by the potentials at their atoms. The insulator's edges are medians over 6 cells of the glass alone, which PET-MAD quenched and r²SCAN relaxed. They are from PBE0 with 1/ε∞ of exact exchange, in one snapshot of PET-MAD's zero-point and 300 K vibrations. The channel's edges are HSE06's at r²SCAN's lattice, with the valence edge raised as spin–orbit coupling raises r²SCAN's. The code is our DFT code, but for the channel's lattice and spin–orbit shift and the glass's ε∞, which are VASP's.", "check_against_measurements": {"summary": "This method failed its check, against internal photoemission from one group on 12 channels and photoemission from seven groups on silicon. Between channels, a change in the insulator's conduction edge over the channel's valence edge was 0.68 eV off (root mean square), where 0.5 was allowed and predicting no change gives 0.70. A change of insulator was 0.69 eV off for electrons, against 0.64, and 0.87 for holes, against 0.92. Without silica, both were about twice as far off as predicting no change. Against internal photoemission, the conduction edges of insulators other than silica lay 0.5 eV too low on silicon, on average, and 0.5 eV too high on germanium. Barriers for holes were 0.7 eV too high on average, and Al₂O₃'s and HfO₂'s on silicon 0.9 to 2.3 eV too high. Nine of the alloy channels weren't compared, SiGe among them. The channel's gap, which the barrier for electrons subtracts, is unchecked, as are the density, the permittivity and the bonds.", "properties": {}}, "caveats": ["The potential feels no long-range field, and it sets where the ions near the interface end up, and so the interface's dipole. Melting eight pairs again in r²SCAN moved their mean barriers by up to 0.7 eV, and the standard errors leave that out.", "A stack has a gap if r²SCAN gives it over 0.3 eV at its one k-point. The others are averaged in, and the mean is unsound if they are the majority.", "By our own rule, a cell is partly crystallised if its cations' strongest Bragg peak is over half a perfect crystal's. Glassy ones have 0.15 to 0.4 of it, and some lie between.", "The hybrid's gaps of these glasses can miss those of real films by about 2 eV either way. Silica's is 9.9 eV against a measured 8.9 (Afanas'ev and Stesmans, 2000)."], "this_stack": {"electron_barrier_ev": 3.893, "hole_barrier_ev": 4.09, "r2scan_gap_at_one_k_point_ev": 1.313}, "mean_of_all_stacks": {"electron_barrier_ev": 4.31, "hole_barrier_ev": 3.673, "percent_with_a_gap": 90.0}, "partly_crystallised": false, "strongest_bragg_peak_of_the_cations": 0.134, "mean_atom_of_the_channel_faces": {"bonds_to_insulator_anions": 2.562, "bonds_to_insulator_cations": 0.375, "bonds_along_the_face": 0.0, "share_with_under_four_bonds": 0.062}, "largest_force_left_ev_angstrom": 0.081, "quench_ps": 13.8, "structure_from_learned_potential": {"lattice_angstrom": [[12.219, 0.0, 0.0], [0.0, 12.219, 0.0], [0.0, 0.0, 34.392]], "sites_fractional": [["In", 0.0474, 0.0434, 0.4413], ["In", 0.2833, 0.2716, 0.4362], ["In", 0.0158, 0.4767, 0.4371], ["In", 0.2288, 0.7287, 0.4403], ["In", 0.5086, 0.0095, 0.4505], ["In", 0.7402, 0.2447, 0.449], ["In", 0.5013, 0.5122, 0.4342], ["In", 0.7523, 0.73, 0.4381], ["As", 0.1393, 0.366, 0.3912], ["As", 0.3923, 0.1218, 0.3989], ["As", 0.1292, 0.8808, 0.3996], ["As", 0.3767, 0.6401, 0.3945], ["As", 0.6281, 0.3679, 0.3988], ["As", 0.8812, 0.1343, 0.4038], ["As", 0.6277, 0.8774, 0.4035], ["As", 0.8884, 0.6131, 0.3973], ["In", 0.9977, 0.249, 0.3533], ["In", 0.2575, 0.0027, 0.3553], ["In", 0.003, 0.7517, 0.355], ["In", 0.256, 0.5064, 0.3528], ["In", 0.5047, 0.251, 0.3536], ["In", 0.7552, 0.0039, 0.3577], ["In", 0.5085, 0.7611, 0.3537], ["In", 0.7507, 0.497, 0.3556], ["As", 0.125, 0.125, 0.3109], ["As", 0.375, 0.375, 0.3109], ["As", 0.125, 0.625, 0.3109], ["As", 0.375, 0.875, 0.3109], ["As", 0.625, 0.125, 0.3109], ["As", 0.875, 0.375, 0.3109], ["As", 0.625, 0.625, 0.3109], ["As", 0.875, 0.875, 0.3109], ["In", 0.0, 0.0, 0.2665], ["In", 0.25, 0.25, 0.2665], ["In", 0.0, 0.5, 0.2665], ["In", 0.25, 0.75, 0.2665], ["In", 0.5, 0.0, 0.2665], ["In", 0.75, 0.25, 0.2665], ["In", 0.5, 0.5, 0.2665], ["In", 0.75, 0.75, 0.2665], ["As", 0.125, 0.375, 0.2221], ["As", 0.375, 0.125, 0.2221], ["As", 0.125, 0.875, 0.2221], ["As", 0.375, 0.625, 0.2221], ["As", 0.625, 0.375, 0.2221], ["As", 0.875, 0.125, 0.2221], ["As", 0.625, 0.875, 0.2221], ["As", 0.875, 0.625, 0.2221], ["In", 0.0, 0.25, 0.1776], ["In", 0.25, 0.0, 0.1776], ["In", 0.0, 0.75, 0.1776], ["In", 0.25, 0.5, 0.1776], ["In", 0.5, 0.25, 0.1776], ["In", 0.75, 0.0, 0.1776], ["In", 0.5, 0.75, 0.1776], ["In", 0.75, 0.5, 0.1776], ["As", 0.125, 0.125, 0.1332], ["As", 0.375, 0.375, 0.1332], ["As", 0.125, 0.625, 0.1332], ["As", 0.375, 0.875, 0.1332], ["As", 0.625, 0.125, 0.1332], ["As", 0.875, 0.375, 0.1332], ["As", 0.625, 0.625, 0.1332], ["As", 0.875, 0.875, 0.1332], ["In", 0.9971, 0.0076, 0.0873], ["In", 0.2478, 0.2554, 0.0892], ["In", 0.001, 0.498, 0.0876], ["In", 0.2351, 0.7621, 0.0885], ["In", 0.4958, 0.0048, 0.0912], ["In", 0.7355, 0.2674, 0.09], ["In", 0.4947, 0.5005, 0.0879], ["In", 0.7529, 0.7479, 0.0912], ["As", 0.1302, 0.3794, 0.0406], ["As", 0.3656, 0.1208, 0.0487], ["As", 0.1175, 0.8866, 0.0396], ["As", 0.3549, 0.6263, 0.0475], ["As", 0.6081, 0.3709, 0.0407], ["As", 0.875, 0.1579, 0.048], ["As", 0.6202, 0.8753, 0.0485], ["As", 0.8758, 0.6307, 0.0452], ["In", 0.0023, 0.2652, 0.9939], ["In", 0.2336, 0.0347, 0.9938], ["In", 0.9532, 0.7942, 0.9991], ["In", 0.2221, 0.5307, 0.9958], ["In", 0.4662, 0.2327, 0.9951], ["In", 0.7609, 0.0041, 0.0174], ["In", 0.468, 0.7685, 0.0101], ["In", 0.7107, 0.5392, 0.0088], ["O", 0.4053, 0.4099, 0.667], ["O", 0.2672, 0.869, 0.5457], ["Si", 0.3597, 0.8635, 0.9373], ["Si", 0.8085, 0.9031, 0.7604], ["Si", 0.6844, 0.6137, 0.6744], ["Si", 0.6223, 0.9503, 0.8181], ["Si", 0.4174, 0.4448, 0.9318], ["O", 0.7503, 0.8605, 0.6415], ["O", 0.0755, 0.7014, 0.8053], ["Si", 0.9938, 0.5467, 0.5546], ["O", 0.2994, 0.1119, 0.7662], ["O", 0.3782, 0.4066, 0.4548], ["O", 0.0394, 0.2332, 0.6381], ["O", 0.6387, 0.9244, 0.5099], ["Si", 0.5301, 0.1365, 0.6468], ["O", 0.9156, 0.9713, 0.7719], ["O", 0.4821, 0.363, 0.9582], ["O", 0.3014, 0.6564, 0.7719], ["O", 0.1163, 0.6715, 0.8877], ["O", 0.5295, 0.2194, 0.7659], ["Si", 0.1095, 0.7475, 0.8487], ["O", 0.7735, 0.5288, 0.6923], ["Si", 0.2219, 0.8525, 0.5899], ["Si", 0.1861, 0.5546, 0.5006], ["Si", 0.914, 0.915, 0.5025], ["O", 0.9123, 0.1973, 0.9431], ["O", 0.2725, 0.0191, 0.8304], ["O", 0.5032, 0.5436, 0.9169], ["Ga", 0.96, 0.0527, 0.9508], ["O", 0.1407, 0.2428, 0.7062], ["O", 0.7338, 0.2948, 0.5036], ["O", 0.5236, 0.3292, 0.5238], ["O", 0.6407, 0.1049, 0.4744], ["O", 0.1328, 0.9449, 0.6013], ["Ga", 0.4078, 0.6575, 0.5256], ["Ga", 0.3951, 0.3829, 0.5078], ["O", 0.6955, 0.9505, 0.7784], ["O", 0.9251, 0.181, 0.7582], ["O", 0.8707, 0.1872, 0.6828], ["Si", 0.2052, 0.1726, 0.5084], ["O", 0.9446, 0.4987, 0.9023], ["O", 0.4624, 0.0231, 0.6435], ["Ga", 0.1953, 0.757, 0.7712], ["Ga", 0.958, 0.6958, 0.7667], ["Si", 0.3424, 0.9759, 0.5336], ["O", 0.1199, 0.6432, 0.968], ["Si", 0.151, 0.3605, 0.8278], ["Si", 0.1541, 0.2107, 0.6613], ["O", 0.3709, 0.8914, 0.9847], ["O", 0.7943, 0.7696, 0.9741], ["O", 0.0819, 0.1073, 0.9749], ["O", 0.0046, 0.5851, 0.5997], ["Si", 0.7053, 0.0411, 0.5096], ["O", 0.6926, 0.6386, 0.8199], ["O", 0.7348, 0.4815, 0.7688], ["O", 0.419, 0.5359, 0.7261], ["O", 0.8859, 0.5968, 0.5347], ["Ga", 0.4389, 0.1315, 0.7902], ["O", 0.1754, 0.1378, 0.4632], ["O", 0.4948, 0.7768, 0.5281], ["Si", 0.8502, 0.2394, 0.7253], ["Si", 0.3119, 0.5131, 0.5801], ["O", 0.407, 0.397, 0.884], ["O", 0.3017, 0.0015, 0.9326], ["O", 0.4951, 0.1101, 0.9525], ["O", 0.0982, 0.0643, 0.7834], ["O", 0.4397, 0.4863, 0.7972], ["O", 0.2091, 0.3022, 0.8666], ["O", 0.8461, 0.1752, 0.606], ["O", 0.5699, 0.3709, 0.7144], ["Si", 0.5932, 0.244, 0.7264], ["O", 0.7938, 0.918, 0.7137], ["Si", 0.1359, 0.7219, 0.9315], ["O", 0.388, 0.2775, 0.8226], ["Si", 0.6515, 0.348, 0.535], ["Si", 0.3396, 0.2836, 0.868], ["O", 0.6797, 0.2915, 0.577], ["O", 0.2293, 0.7953, 0.839], ["O", 0.6526, 0.702, 0.9167], ["O", 0.6335, 0.4393, 0.8392], ["O", 0.2537, 0.0776, 0.536], ["O", 0.4354, 0.9817, 0.5687], ["O", 0.8775, 0.3683, 0.7257], ["Si", 0.4915, 0.4641, 0.6963], ["O", 0.927, 0.5637, 0.7484], ["O", 0.6633, 0.5815, 0.4495], ["O", 0.2099, 0.533, 0.6095], ["O", 0.9139, 0.3053, 0.8736], ["O", 0.3862, 0.6203, 0.5761], ["O", 0.0961, 0.2359, 0.5246], ["Si", 0.8376, 0.2569, 0.9087], ["Si", 0.3535, 0.3844, 0.7924], ["O", 0.1635, 0.7364, 0.5946], ["O", 0.9012, 0.8611, 0.5457], ["O", 0.1265, 0.6005, 0.4581], ["Si", 0.3744, 0.1175, 0.9341], ["O", 0.3027, 0.1885, 0.9654], ["O", 0.2493, 0.4412, 0.8135], ["O", 0.0173, 0.8394, 0.8599], ["O", 0.4498, 0.7459, 0.9459], ["O", 0.4921, 0.6457, 0.8496], ["O", 0.5384, 0.8362, 0.6199], ["O", 0.9952, 0.4151, 0.5481], ["Si", 0.7215, 0.1721, 0.5898], ["O", 0.696, 0.7145, 0.5082], ["O", 0.9277, 0.1016, 0.8313], ["O", 0.5208, 0.6746, 0.7747], ["O", 0.7065, 0.7267, 0.6987], ["Si", 0.7752, 0.7045, 0.9348], ["O", 0.8432, 0.4871, 0.8347], ["O", 0.2864, 0.4819, 0.5329], ["Si", 0.8275, 0.4884, 0.7338], ["Ga", 0.508, 0.5005, 0.8552], ["O", 0.5118, 0.0253, 0.8154], ["Si", 0.7246, 0.5093, 0.8149], ["O", 0.0758, 0.744, 0.7332], ["Si", 0.1205, 0.6294, 0.6171], ["Si", 0.3709, 0.3281, 0.6325], ["O", 0.7081, 0.0903, 0.5526], ["O", 0.1013, 0.6622, 0.6623], ["O", 0.705, 0.9739, 0.8533], ["Ga", 0.6418, 0.5673, 0.502], ["O", 0.8711, 0.8045, 0.4771], ["O", 0.1, 0.8787, 0.6732], ["O", 0.3046, 0.2581, 0.5001], ["O", 0.4148, 0.8781, 0.8933], ["O", 0.7587, 0.1653, 0.8926], ["Si", 0.2201, 0.0151, 0.7866], ["O", 0.37, 0.4002, 0.5929], ["O", 0.3031, 0.4905, 0.9456], ["Si", 0.9477, 0.8466, 0.8998], ["O", 0.5761, 0.8274, 0.8248], ["O", 0.5796, 0.6283, 0.9838], ["O", 0.2442, 0.7951, 0.9308], ["O", 0.5506, 0.1637, 0.692], ["O", 0.7853, 0.3667, 0.9285], ["Si", 0.5741, 0.6993, 0.8176], ["O", 0.6877, 0.8014, 0.5711], ["O", 0.0505, 0.4372, 0.8394], ["Si", 0.9355, 0.4317, 0.8614], ["O", 0.9165, 0.7649, 0.6814], ["O", 0.4894, 0.5555, 0.4977], ["O", 0.2514, 0.2775, 0.6403], ["O", 0.1772, 0.0787, 0.659], ["O", 0.0323, 0.9569, 0.4912], ["O", 0.3262, 0.865, 0.6193], ["O", 0.8289, 0.0169, 0.4949], ["Si", 0.794, 0.8188, 0.6836], ["Si", 0.0412, 0.3509, 0.5099], ["Si", 0.6191, 0.8083, 0.5308], ["O", 0.8935, 0.9589, 0.9849], ["Si", 0.0946, 0.9838, 0.6441], ["O", 0.46, 0.2332, 0.6267], ["O", 0.2332, 0.8988, 0.7659], ["O", 0.9557, 0.3498, 0.4738], ["Si", 0.6618, 0.7889, 0.6171], ["Ga", 0.8194, 0.059, 0.8629], ["O", 0.3754, 0.1772, 0.8911], ["Si", 0.9291, 0.1586, 0.6421], ["O", 0.3944, 0.9693, 0.4911], ["Si", 0.5454, 0.6565, 0.9389], ["O", 0.7968, 0.5727, 0.9488], ["O", 0.7216, 0.2242, 0.7347], ["Si", 0.8735, 0.4636, 0.94], ["O", 0.2819, 0.6577, 0.495], ["O", 0.9708, 0.0313, 0.6429], ["Si", 0.966, 0.0849, 0.7871], ["O", 0.68, 0.4775, 0.5395], ["O", 0.1033, 0.5975, 0.5343], ["O", 0.6451, 0.1244, 0.6242], ["O", 0.1279, 0.2752, 0.7939], ["Si", 0.0485, 0.7633, 0.6865], ["O", 0.852, 0.7551, 0.9003], ["O", 0.913, 0.9757, 0.9047], ["O", 0.8386, 0.7788, 0.7726], ["O", 0.14, 0.4265, 0.4902], ["Ga", 0.8457, 0.7334, 0.5281], ["Si", 0.4164, 0.5977, 0.7668], ["O", 0.567, 0.5558, 0.676], ["Ga", 0.2097, 0.2415, 0.751], ["O", 0.6847, 0.6616, 0.6294], ["Si", 0.4421, 0.9264, 0.6124], ["Ga", 0.3202, 0.9032, 0.8562], ["O", 0.9412, 0.4235, 0.9769], ["O", 0.3287, 0.3344, 0.7512], ["O", 0.0299, 0.8129, 0.9367]]}, "structure_after_r2scan": {"lattice_angstrom": [[12.219, 0.0, 0.0], [0.0, 12.219, 0.0], [0.0, 0.0, 34.392]], "sites_fractional": [["In", 0.0444, 0.0298, 0.4417], ["In", 0.2778, 0.2645, 0.4365], ["In", 0.0116, 0.4719, 0.4361], ["In", 0.2302, 0.7225, 0.4422], ["In", 0.5067, 0.0101, 0.4538], ["In", 0.7655, 0.2519, 0.4546], ["In", 0.5015, 0.5047, 0.4362], ["In", 0.745, 0.7249, 0.4392], ["As", 0.1367, 0.3613, 0.391], ["As", 0.3937, 0.1192, 0.3998], ["As", 0.1332, 0.8738, 0.3999], ["As", 0.378, 0.6348, 0.3962], ["As", 0.6356, 0.3636, 0.4023], ["As", 0.8799, 0.1267, 0.4051], ["As", 0.6227, 0.8752, 0.4053], ["As", 0.8843, 0.6122, 0.3981], ["In", 0.9932, 0.2437, 0.354], ["In", 0.2578, 0.0024, 0.3559], ["In", 0.0015, 0.7499, 0.3556], ["In", 0.2545, 0.5047, 0.3536], ["In", 0.5076, 0.2522, 0.3555], ["In", 0.7507, 0.0001, 0.3587], ["In", 0.5064, 0.7589, 0.3547], ["In", 0.7474, 0.4946, 0.356], ["As", 0.125, 0.125, 0.3109], ["As", 0.375, 0.375, 0.3109], ["As", 0.125, 0.625, 0.3109], ["As", 0.375, 0.875, 0.3109], ["As", 0.625, 0.125, 0.3109], ["As", 0.875, 0.375, 0.3109], ["As", 0.625, 0.625, 0.3109], ["As", 0.875, 0.875, 0.3109], ["In", 0.0, 0.0, 0.2665], ["In", 0.25, 0.25, 0.2665], ["In", 0.0, 0.5, 0.2665], ["In", 0.25, 0.75, 0.2665], ["In", 0.5, 0.0, 0.2665], ["In", 0.75, 0.25, 0.2665], ["In", 0.5, 0.5, 0.2665], ["In", 0.75, 0.75, 0.2665], ["As", 0.125, 0.375, 0.2221], ["As", 0.375, 0.125, 0.2221], ["As", 0.125, 0.875, 0.2221], ["As", 0.375, 0.625, 0.2221], ["As", 0.625, 0.375, 0.2221], ["As", 0.875, 0.125, 0.2221], ["As", 0.625, 0.875, 0.2221], ["As", 0.875, 0.625, 0.2221], ["In", 0.0, 0.25, 0.1776], ["In", 0.25, 0.0, 0.1776], ["In", 0.0, 0.75, 0.1776], ["In", 0.25, 0.5, 0.1776], ["In", 0.5, 0.25, 0.1776], ["In", 0.75, 0.0, 0.1776], ["In", 0.5, 0.75, 0.1776], ["In", 0.75, 0.5, 0.1776], ["As", 0.125, 0.125, 0.1332], ["As", 0.375, 0.375, 0.1332], ["As", 0.125, 0.625, 0.1332], ["As", 0.375, 0.875, 0.1332], ["As", 0.625, 0.125, 0.1332], ["As", 0.875, 0.375, 0.1332], ["As", 0.625, 0.625, 0.1332], ["As", 0.875, 0.875, 0.1332], ["In", 0.9971, 0.0061, 0.0871], ["In", 0.2477, 0.2552, 0.0886], ["In", 0.9995, 0.4986, 0.0873], ["In", 0.2346, 0.7622, 0.088], ["In", 0.4962, 0.0041, 0.0908], ["In", 0.7352, 0.2673, 0.0894], ["In", 0.4951, 0.4992, 0.0875], ["In", 0.7512, 0.7493, 0.0905], ["As", 0.1258, 0.3762, 0.0399], ["As", 0.3616, 0.1163, 0.0482], ["As", 0.1141, 0.8842, 0.0386], ["As", 0.352, 0.6231, 0.0471], ["As", 0.6042, 0.3666, 0.0394], ["As", 0.8743, 0.1548, 0.0475], ["As", 0.6169, 0.8742, 0.0466], ["As", 0.8732, 0.63, 0.0446], ["In", 0.9979, 0.2587, 0.9927], ["In", 0.2285, 0.0298, 0.9925], ["In", 0.9484, 0.7909, 0.998], ["In", 0.2179, 0.528, 0.9956], ["In", 0.46, 0.2249, 0.9933], ["In", 0.7564, 0.0046, 0.0157], ["In", 0.4632, 0.7664, 0.0094], ["In", 0.7066, 0.5366, 0.0097], ["O", 0.4011, 0.4044, 0.6638], ["O", 0.2567, 0.8637, 0.5459], ["Si", 0.3527, 0.8567, 0.936], ["Si", 0.7986, 0.8882, 0.7629], ["Si", 0.6776, 0.6083, 0.6746], ["Si", 0.6075, 0.9407, 0.8175], ["Si", 0.4091, 0.4412, 0.9312], ["O", 0.7339, 0.8605, 0.6451], ["O", 0.0661, 0.6899, 0.8049], ["Si", 0.9803, 0.5366, 0.5533], ["O", 0.2838, 0.1038, 0.7678], ["O", 0.3732, 0.4007, 0.455], ["O", 0.0233, 0.2241, 0.64], ["O", 0.6291, 0.919, 0.5101], ["Si", 0.5117, 0.1244, 0.6485], ["O", 0.8987, 0.9585, 0.7793], ["O", 0.4711, 0.3571, 0.9574], ["O", 0.2855, 0.6451, 0.7686], ["O", 0.1083, 0.6616, 0.8875], ["O", 0.5096, 0.2198, 0.766], ["Si", 0.1019, 0.7362, 0.8481], ["O", 0.7664, 0.5219, 0.6919], ["Si", 0.2081, 0.8432, 0.5894], ["Si", 0.1767, 0.546, 0.5005], ["Si", 0.908, 0.9072, 0.5047], ["O", 0.908, 0.192, 0.9409], ["O", 0.2589, 0.0058, 0.8313], ["O", 0.4968, 0.5377, 0.9169], ["Ga", 0.9545, 0.0473, 0.949], ["O", 0.1189, 0.2207, 0.7088], ["O", 0.728, 0.294, 0.5085], ["O", 0.5138, 0.3225, 0.5251], ["O", 0.641, 0.1028, 0.4759], ["O", 0.1163, 0.933, 0.6006], ["Ga", 0.4001, 0.6492, 0.5277], ["Ga", 0.3869, 0.3758, 0.5079], ["O", 0.6797, 0.9291, 0.7778], ["O", 0.9065, 0.1667, 0.7603], ["O", 0.8563, 0.1723, 0.685], ["Si", 0.1965, 0.1652, 0.5085], ["O", 0.9306, 0.4874, 0.9028], ["O", 0.4457, 0.0099, 0.647], ["Ga", 0.1828, 0.7483, 0.77], ["Ga", 0.9497, 0.6809, 0.7665], ["Si", 0.3336, 0.9708, 0.5355], ["O", 0.114, 0.6397, 0.9681], ["Si", 0.1359, 0.3529, 0.8294], ["Si", 0.1376, 0.1996, 0.6633], ["O", 0.3633, 0.8868, 0.9832], ["O", 0.7899, 0.7646, 0.9728], ["O", 0.0767, 0.1013, 0.9731], ["O", 0.9907, 0.5766, 0.5982], ["Si", 0.6984, 0.0352, 0.5113], ["O", 0.6741, 0.6356, 0.8193], ["O", 0.7233, 0.4796, 0.7682], ["O", 0.4099, 0.5265, 0.7244], ["O", 0.8733, 0.5867, 0.5325], ["Ga", 0.424, 0.1267, 0.7903], ["O", 0.17, 0.1285, 0.4633], ["O", 0.485, 0.7702, 0.5312], ["Si", 0.8336, 0.226, 0.727], ["Si", 0.2969, 0.4982, 0.5797], ["O", 0.3963, 0.3925, 0.8834], ["O", 0.296, 0.9942, 0.9301], ["O", 0.4888, 0.1037, 0.9503], ["O", 0.083, 0.0544, 0.7851], ["O", 0.4225, 0.4783, 0.7957], ["O", 0.1969, 0.2979, 0.8681], ["O", 0.8287, 0.1674, 0.6086], ["O", 0.5612, 0.3636, 0.7132], ["Si", 0.5776, 0.2372, 0.7269], ["O", 0.7941, 0.9088, 0.7163], ["Si", 0.1289, 0.7153, 0.9308], ["O", 0.3712, 0.2729, 0.8221], ["Si", 0.6395, 0.3432, 0.5387], ["Si", 0.3275, 0.2793, 0.868], ["O", 0.6618, 0.2827, 0.5804], ["O", 0.2224, 0.7814, 0.8378], ["O", 0.6457, 0.6952, 0.9164], ["O", 0.6202, 0.4343, 0.8375], ["O", 0.2452, 0.0731, 0.5374], ["O", 0.4233, 0.9733, 0.5717], ["O", 0.8597, 0.3553, 0.7267], ["Si", 0.4841, 0.4572, 0.6945], ["O", 0.9205, 0.5493, 0.7478], ["O", 0.6618, 0.5774, 0.4537], ["O", 0.1944, 0.5216, 0.6084], ["O", 0.8853, 0.3004, 0.8713], ["O", 0.3771, 0.6012, 0.577], ["O", 0.0842, 0.2267, 0.5233], ["Si", 0.8228, 0.2486, 0.909], ["Si", 0.3343, 0.3781, 0.7919], ["O", 0.1529, 0.7249, 0.5924], ["O", 0.8972, 0.85, 0.5474], ["O", 0.1265, 0.5922, 0.4569], ["Si", 0.3676, 0.1102, 0.9322], ["O", 0.2965, 0.1806, 0.9639], ["O", 0.2317, 0.4349, 0.8139], ["O", 0.0115, 0.8301, 0.8592], ["O", 0.4432, 0.7395, 0.9457], ["O", 0.4728, 0.6371, 0.8487], ["O", 0.5215, 0.8244, 0.6236], ["O", 0.9808, 0.4048, 0.5468], ["Si", 0.7045, 0.1629, 0.5922], ["O", 0.6864, 0.7094, 0.5137], ["O", 0.9161, 0.0982, 0.8346], ["O", 0.5034, 0.6686, 0.774], ["O", 0.6978, 0.7193, 0.7004], ["Si", 0.7686, 0.697, 0.9343], ["O", 0.8293, 0.4899, 0.8348], ["O", 0.2717, 0.4706, 0.532], ["Si", 0.8169, 0.4788, 0.7336], ["Ga", 0.4935, 0.4929, 0.8534], ["O", 0.5014, 0.0213, 0.8136], ["Si", 0.7106, 0.5076, 0.8142], ["O", 0.0634, 0.7339, 0.7322], ["Si", 0.107, 0.6201, 0.6156], ["Si", 0.3545, 0.3166, 0.6332], ["O", 0.6958, 0.0825, 0.5546], ["O", 0.0889, 0.6543, 0.6607], ["O", 0.6923, 0.9658, 0.8519], ["Ga", 0.6349, 0.5626, 0.5061], ["O", 0.8612, 0.7989, 0.4787], ["O", 0.0873, 0.8703, 0.6731], ["O", 0.294, 0.2529, 0.5004], ["O", 0.4094, 0.8677, 0.8922], ["O", 0.7446, 0.1523, 0.8957], ["Si", 0.2051, 0.0054, 0.7879], ["O", 0.3463, 0.3806, 0.5919], ["O", 0.2952, 0.4889, 0.9446], ["Si", 0.9404, 0.8375, 0.8987], ["O", 0.5525, 0.8217, 0.8254], ["O", 0.5739, 0.6232, 0.9841], ["O", 0.2368, 0.789, 0.9291], ["O", 0.5319, 0.1558, 0.6934], ["O", 0.7726, 0.3568, 0.9308], ["Si", 0.5544, 0.6936, 0.8173], ["O", 0.6733, 0.8129, 0.5744], ["O", 0.0335, 0.4275, 0.8402], ["Si", 0.9167, 0.4257, 0.8612], ["O", 0.9043, 0.7548, 0.6799], ["O", 0.4829, 0.5494, 0.4992], ["O", 0.2354, 0.2735, 0.6459], ["O", 0.1642, 0.0694, 0.6572], ["O", 0.0263, 0.9463, 0.4921], ["O", 0.3095, 0.854, 0.6201], ["O", 0.8238, 0.0103, 0.4986], ["Si", 0.7844, 0.8124, 0.6852], ["Si", 0.0267, 0.3401, 0.5088], ["Si", 0.6085, 0.8063, 0.5336], ["O", 0.8898, 0.9551, 0.9841], ["Si", 0.0806, 0.974, 0.6435], ["O", 0.438, 0.2167, 0.6275], ["O", 0.2178, 0.8907, 0.7658], ["O", 0.9401, 0.3366, 0.4723], ["Si", 0.6485, 0.7881, 0.6196], ["Ga", 0.8058, 0.0494, 0.8645], ["O", 0.3664, 0.1721, 0.8897], ["Si", 0.9138, 0.1482, 0.6439], ["O", 0.3893, 0.9668, 0.4934], ["Si", 0.539, 0.6498, 0.9391], ["O", 0.7878, 0.5656, 0.9492], ["O", 0.7044, 0.2112, 0.7359], ["Si", 0.8614, 0.4541, 0.9411], ["O", 0.2734, 0.65, 0.4975], ["O", 0.9569, 0.0216, 0.643], ["Si", 0.9511, 0.0751, 0.7903], ["O", 0.6647, 0.4728, 0.5447], ["O", 0.0895, 0.5874, 0.533], ["O", 0.6267, 0.113, 0.6259], ["O", 0.1128, 0.2647, 0.7964], ["Si", 0.0361, 0.7541, 0.6855], ["O", 0.8463, 0.744, 0.8993], ["O", 0.9031, 0.9656, 0.904], ["O", 0.8305, 0.7632, 0.7731], ["O", 0.1221, 0.4191, 0.4887], ["Ga", 0.8376, 0.7257, 0.5288], ["Si", 0.4021, 0.5888, 0.7649], ["O", 0.5606, 0.5499, 0.6755], ["Ga", 0.191, 0.231, 0.7529], ["O", 0.6785, 0.6605, 0.6301], ["Si", 0.4263, 0.9151, 0.6151], ["Ga", 0.3127, 0.8892, 0.8555], ["O", 0.9306, 0.4159, 0.9778], ["O", 0.306, 0.3282, 0.7508], ["O", 0.0234, 0.8064, 0.9357]]}, "definitions": "The barrier for holes is the channel's valence edge less the insulator's, and that for electrons is the insulator's conduction edge less the channel's. By our own rule, the glass's valence edge passes over one filled level for every 20 anions, which in oxides usually puts it 0.2 to 0.7 eV under the highest, and with nitrogen can put it further. Its conduction edge passes over up to as many empty levels that are spread over fewer than ten atoms.", "run_times": ["r²SCAN and HSE06 on the channel's crystal in our DFT code (8 atoms): 52 s on 16 vCPUs (AMD EPYC).", "melt, quench and vibrations of the glass with PET-MAD, 6 runs (116 atoms): 928 to 2,333 s each on 4 vCPUs (AMD EPYC, Intel Xeon).", "r²SCAN relaxation of the glass in our DFT code, 6 runs (116 atoms): 116 to 770 s each on 16 vCPUs (AMD EPYC, Intel Xeon).", "levels of the glass in our DFT code, once with HSE06 and twice with dielectric-dependent PBE0, 6 runs (116 atoms): 387 to 1,150 s each on 16 vCPUs (AMD EPYC, Intel Xeon).", "melt and quench of the insulator on the channel with PET-MAD, 10 runs (274 atoms): 625 to 1,544 s each on 16 vCPUs (AMD EPYC, Intel Xeon).", "r²SCAN relaxation of the stack in our DFT code, 10 runs (274 atoms): 348 to 526 s each on 16 vCPUs (AMD EPYC, Intel Xeon)."]}